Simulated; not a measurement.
{"formula": "ZrTa2C", "space_group": "Cmmm", "property": "surface energy and work function", "of": {"face": "(1 0 0)", "termination": "ZrTa2C, with ZrTa2C at 2.42 Å beneath it as cut"}, "method": {"name": "r²SCAN on a slab", "program": "dft", "known_error": "In our r²SCAN tests, work functions were 0.2 eV too low on average and up to 0.7 (37 faces of 16 crystals), and five elements' mean surface energies within 21% of measurement; compounds' are untested."}, "notes": ["The surface stress is rough: in our test on one face of a metal, it went from 0.8 to 1.9 N/m with the mesh and the thickness.", "The cut breaks 29.7 Zr–Ta (3.23 Å), 7.4 Ta–Ta (2.79 Å) and 7.4 Zr–C (2.42 Å) bonds per nm², for the two new faces together.", "The slab is bare and stoichiometric. A learned potential (PET-OMat) chose its cut and starting positions, from which r²SCAN relaxed it. A reconstruction may have been missed, and no other thickness was tried.", "The values leave out spin–orbit coupling."], "values": {"surface_energy_J_per_m2": 2.3, "work_function_eV": 4.44, "tensile_surface_stress_averaged_over_directions_N_per_m": 2.0, "outer_atoms_move_out_from_slab_middle_A": {"Zr": -0.08, "Ta": -0.06, "C": 0.14}}, "structure": {"cell": {"a": 4.834, "b": 8.729, "c": 3.083}, "sites": [["Zr", "2a", 0, 0, 0], ["Ta", "4j", 0, 0.3296, 0.5], ["C", "2b", 0.5, 0, 0]], "relaxed_in": "r²SCAN", "starting_structure": "a calculated one from the Alexandria database", "slab": {"atoms": 28, "thickness_A": 16.9, "surface_cell": {"a": 3.08, "b": 8.73, "gamma": 90.0}}}, "ground_state": {"method": "r²SCAN", "program": "dft", "energy_above_hull_meV_per_atom": 67, "magnetic_order": "none"}, "run_times": {"this_property": ["The learned potential PET-OMat, first guess at the structure, which DFT may not use (4 atoms): 7 s on 4 vCPUs (AMD EPYC).", "The learned potential PET-OMat, screening and relaxations of candidate slabs, 3 runs (at most 112 atoms): from 28 s (1 face) to 2.1 min (13 faces) on 16 vCPUs (AMD EPYC), summing to 3.1 min.", "r²SCAN relaxation in a fixed cell (28 atoms, 60 k-points, cell with vacuum, 5 steps): 25 s on 16 vCPUs (AMD EPYC).", "r²SCAN relaxation in a fixed cell (16 atoms, 96 k-points, cell with vacuum, 6 steps): 5 s on one H100 GPU.", "r²SCAN single point, 4 runs: from 32 s (4 atoms, 3,402 k-points) to 2.0 min (28 atoms, 126 k-points, cell with vacuum) on 4 vCPUs, summing to 4.1 min.", "r²SCAN relaxation in a fixed cell, 2 runs (cell with vacuum): 33 s (16 atoms, 96 k-points, 5 steps) and 97 s (32 atoms, 48 k-points, 6 steps) on 16 vCPUs (Intel Xeon).", "r²SCAN single point (16 atoms, 216 k-points, cell with vacuum): 48 s on 16 vCPUs (Intel Xeon).", "r²SCAN single point, 3 runs: from 69 s (4 atoms, 3,240 k-points) to 3.9 min (32 atoms, 108 k-points, cell with vacuum) on 4 vCPUs (Intel Xeon), summing to 6.3 min.", "Together these used 2.4 vCPU-hours and 5 s of an H100.", "These runs were for 4 cuts of its faces together."]}}